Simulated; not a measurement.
{"material": "amorphous Si₅₀Sr₃₀Ti₂₀ oxide", "family": "silicate glasses and oxynitrides", "design": {"base": "Si", "second": "Sr", "second_percent": 30, "third": "Ti", "third_percent": 20, "fourth": null, "fourth_percent": 0, "nitrogen": 0}, "nominal_atomic_percent": {"O": 62.96, "Si": 18.52, "Sr": 11.11, "Ti": 7.41}, "method": "One cell of this glass, which learned potentials quenched from the melt and DFT then relaxed. One cell's values scatter about the glass's. Springs kept the hot anions from pairing. So fast a quench leaves more disorder than a real glass has, and the composition may really crystallise or unmix. VASP then calculated the cells in r²SCAN+rVV10 at one k-point, without spin. A cell counts as relaxed if no force is over 0.15 eV/Å. A learned potential proposes how the ions follow a strain or a field, and directions in which it slides are pinned. That can leave one cell's modulus a fifth too high. The moduli are Voigt's averages, an upper bound. Neighbours are counted within 1.32 times the cation's usual distance to its three nearest anions, and their means are over the cations. The mean bond length averages each kind of bond's median. The formation energy is from the elements' crystals and molecules, whose runs had their own cutoff and k-meshes, with no correction. The electrons' responses are plain r²SCAN's. The spectrum is of independent electrons on a finer mesh, with the empty bands raised by HSE06's shift. Tauc's line is fitted where α is 30,000 to 200,000 per cm, and no gap is given where it ends well below the cells' lowest transitions. The index is at 633 nm, from ε∞ in a finite field, with that spectrum's dispersion.", "check_against_measurements": {"summary": "Against measurements on dense films and bulk glasses of oxides and oxynitrides, this method's mean error, and its root-mean-square error in a change, were: density 1% low and 5% (45 cases); Young's modulus 18% low and 21% (29 cases); index 1% high and 3% (34 cases); dielectric constant κ 3% low and 37% (76 cases); Tauc gap 13% low and 23% (31 cases, and 1 with no value). Over amorphous materials of all sorts, they were 1% high and 2% for 50 bond lengths, and 1% high and 13% for 53 coordination numbers. No formation energy or thermal conductivity was compared.", "properties": {"density": {"bar": "met", "least_change_taken_as_resolved": "12%"}, "Young's modulus": {"bar": "missed, with an error in a change of 21% (23% among films), against a bar of 11% and 64% for predicting no change", "least_change_taken_as_resolved": "26%"}, "refractive index": {"bar": "missed, with an error in a change of 4.1% among films, against a bar of 3.5% and 19% for predicting no change", "least_change_taken_as_resolved": "7%"}, "dielectric constant κ": {"bar": "missed, with an error in a change of 37% (45% among films), against a bar of 15% and 90% for predicting no change", "least_change_taken_as_resolved": "45%"}, "Tauc gap": {"bar": "missed, with an error in a change of 23%, against a bar of 9% and 39% for predicting no change", "least_change_taken_as_resolved": "26%"}, "mean bond length": {"bar": "missed, with an error in a change of 2.7% among films, against a bar of 2% and 22% for predicting no change", "least_change_taken_as_resolved": "4%"}, "mean coordination number": {"bar": "missed, with an error in a change of 13% (15% among films), against a bar of 10% and 69% for predicting no change", "least_change_taken_as_resolved": "17%"}}}, "atoms_in_the_cell": {"O": 61, "Si": 18, "Sr": 11, "Ti": 7}, "density_g_per_cm3": 3.455, "youngs_modulus_gpa": 74.67, "mean_coordination": 5.167, "mean_bond_length_angstrom": 2.09, "formation_energy_ev_per_atom": -3.196, "bulk_modulus_gpa": 56.894, "shear_modulus_gpa": 29.139, "failures": [], "structure_from_the_learned_potential": {"cubic_cell_side_angstrom": 11.05, "positions_angstrom": {"O": [[9.173, 2.482, 9.902], [4.674, 9.5, 5.434], [9.13, 9.1, 10.005], [9.662, 0.732, 4.032], [10.388, 6.07, 4.344], [0.938, 5.856, 1.892], [1.731, 10.797, 7.79], [3.34, 0.648, 10.733], [7.194, 1.037, 10.989], [4.379, 0.365, 2.755], [5.715, 6.747, 1.032], [5.996, 2.095, 5.227], [8.019, 3.168, 1.211], [7.45, 9.338, 5.824], [9.641, 10.529, 0.976], [1.342, 9.982, 0.435], [3.573, 2.42, 6.482], [10.305, 5.257, 6.784], [9.356, 5.529, 1.693], [7.824, 5.095, 5.229], [6.722, 9.007, 0.356], [10.219, 2.928, 5.679], [6.54, 2.568, 7.7], [2.391, 8.299, 7.243], [3.133, 9.491, 9.506], [2.417, 1.98, 1.827], [6.025, 0.12, 7.048], [3.398, 5.732, 2.422], [0.604, 8.794, 9.219], [6.756, 3.51, 10.085], [5.671, 8.555, 7.698], [8.324, 1.199, 6.252], [9.314, 3.63, 3.421], [10.825, 8.658, 5.23], [10.555, 7.199, 0.163], [4.533, 3.342, 1.008], [2.915, 5.27, 8.178], [7.24, 10.779, 2.343], [8.169, 4.65, 8.167], [1.728, 7.207, 4.021], [3.931, 2.638, 3.838], [5.557, 6.981, 4.443], [1.706, 3.498, 10.691], [10.576, 7.899, 2.704], [5.523, 4.977, 8.36], [1.763, 4.581, 4.288], [10.289, 10.941, 8.723], [6.032, 4.658, 2.691], [9.496, 6.841, 8.735], [0.272, 1.044, 10.705], [4.911, 4.513, 5.417], [4.029, 5.537, 10.508], [10.687, 4.613, 9.334], [3.974, 3.053, 9.447], [1.966, 0.687, 3.972], [7.713, 7.821, 2.463], [3.864, 9.173, 0.855], [0.667, 2.173, 8.333], [10.569, 3.227, 1.058], [7.967, 6.846, 10.853], [10.861, 0.509, 6.324]], "Si": [[9.284, 7.521, 10.205], [6.782, 3.945, 8.533], [0.333, 0.688, 7.861], [0.103, 7.474, 4.223], [9.758, 1.398, 5.457], [9.672, 5.247, 8.25], [10.548, 6.609, 1.699], [4.063, 4.632, 9.122], [5.96, 9.537, 6.435], [9.347, 3.907, 1.852], [1.977, 5.703, 3.223], [1.919, 9.227, 8.426], [7.126, 7.53, 1.043], [2.919, 10.131, 0.036], [7.84, 2.516, 10.759], [6.779, 1.471, 6.525], [4.516, 2.93, 5.318], [3.173, 1.334, 3.144]], "Sr": [[6.194, 2.01, 2.595], [1.511, 5.962, 10.229], [4.036, 0.958, 8.333], [5.043, 7.95, 9.957], [9.399, 9.054, 7.363], [8.782, 9.509, 3.793], [0.166, 1.112, 2.236], [2.156, 9.846, 5.318], [4.182, 6.85, 6.491], [1.456, 3.808, 6.58], [5.2, 9.135, 2.917]], "Ti": [[9.525, 4.618, 5.046], [6.2, 5.403, 4.35], [7.793, 10.511, 0.72], [11.022, 2.777, 10.22], [3.122, 2.489, 0.185], [4.757, 5.143, 1.398], [10.793, 10.286, 10.504]]}}, "structure_relaxed_by_dft": {"cubic_cell_side_angstrom": 11.015, "positions_angstrom": {"O": [[9.163, 2.443, 9.858], [4.629, 9.456, 5.405], [9.066, 9.099, 10.02], [9.572, 0.728, 4.037], [10.296, 6.111, 4.316], [0.905, 5.856, 1.895], [1.722, 10.756, 7.787], [3.365, 0.603, 10.739], [7.149, 1.031, 10.935], [4.246, 0.299, 2.791], [5.715, 6.676, 1.048], [5.996, 2.055, 5.209], [8.042, 3.118, 1.233], [7.403, 9.319, 5.772], [9.591, 10.578, 0.986], [1.337, 9.939, 0.469], [3.571, 2.354, 6.467], [10.31, 5.244, 6.721], [9.27, 5.557, 1.721], [7.842, 4.901, 5.177], [6.649, 8.953, 0.275], [10.222, 2.888, 5.692], [6.523, 2.574, 7.691], [2.333, 8.251, 7.216], [3.103, 9.431, 9.488], [2.372, 1.996, 1.819], [5.994, 0.104, 7.043], [3.385, 5.699, 2.43], [0.561, 8.788, 9.215], [6.782, 3.541, 10.075], [5.622, 8.496, 7.652], [8.31, 1.177, 6.302], [9.511, 3.565, 3.359], [10.799, 8.671, 5.232], [10.491, 7.171, 0.162], [4.523, 3.288, 1.0], [2.896, 5.245, 8.158], [7.165, 10.701, 2.288], [8.143, 4.683, 8.115], [1.729, 7.183, 4.027], [3.918, 2.613, 3.823], [5.64, 6.915, 4.426], [1.733, 3.512, 10.612], [10.576, 7.939, 2.695], [5.497, 4.969, 8.353], [1.71, 4.559, 4.275], [10.253, 10.942, 8.748], [6.024, 4.569, 2.689], [9.506, 6.866, 8.657], [0.338, 1.078, 10.694], [4.899, 4.466, 5.42], [3.996, 5.475, 10.503], [10.662, 4.616, 9.264], [3.98, 3.005, 9.407], [1.843, 0.785, 4.002], [7.786, 7.848, 2.329], [3.851, 9.068, 0.863], [0.689, 2.172, 8.288], [10.571, 3.359, 0.94], [7.922, 6.795, 10.729], [10.814, 0.457, 6.32]], "Si": [[9.252, 7.512, 10.141], [6.774, 3.959, 8.513], [0.333, 0.681, 7.848], [0.103, 7.484, 4.224], [9.721, 1.37, 5.472], [9.657, 5.266, 8.18], [10.481, 6.629, 1.715], [4.039, 4.59, 9.099], [5.92, 9.498, 6.406], [9.353, 3.936, 1.815], [1.95, 5.686, 3.21], [1.883, 9.181, 8.408], [7.102, 7.495, 0.964], [2.916, 10.06, 0.063], [7.835, 2.496, 10.729], [6.76, 1.458, 6.535], [4.513, 2.879, 5.305], [3.084, 1.34, 3.153]], "Sr": [[6.118, 1.929, 2.534], [1.49, 5.953, 10.213], [4.01, 0.9, 8.327], [4.984, 7.837, 9.892], [9.343, 9.102, 7.335], [8.754, 9.495, 3.749], [0.076, 1.285, 2.276], [2.117, 9.86, 5.279], [4.114, 6.833, 6.399], [1.487, 3.794, 6.572], [5.183, 9.07, 2.905]], "Ti": [[9.571, 4.559, 5.001], [6.21, 5.304, 4.348], [7.753, 10.438, 0.67], [11.008, 2.797, 10.138], [3.093, 2.455, 0.172], [4.742, 5.084, 1.403], [10.767, 10.303, 10.522]]}}, "run_times": ["melt and quench on the learned potential PET-MAD-S 1.6 (with VASP's single points, to correct its pressure), 6 runs (97 to 103 atoms): 8,134 to 9,674 s each on 4 vCPUs (AMD EPYC).", "r²SCAN+rVV10 relaxation in VASP, 6 runs (97 to 103 atoms): 535 to 1,975 s each on 16 vCPUs (AMD EPYC, Intel Xeon).", "r²SCAN response to a field in VASP, 4 runs (97 to 103 atoms): 1,597 to 2,746 s each on 16 vCPUs (AMD EPYC, Intel Xeon).", "r²SCAN+rVV10 force constants in VASP, 4 runs (97 to 103 atoms): 489 to 1,043 s each on 16 vCPUs (AMD EPYC, Intel Xeon).", "r²SCAN+rVV10 elastic constants in VASP, 6 runs (97 to 103 atoms): 925 to 1,516 s each on 16 vCPUs (AMD EPYC, Intel Xeon).", "HSE06 levels in VASP, 4 runs (97 to 103 atoms): 224 to 294 s each on 16 vCPUs (AMD EPYC, Intel Xeon).", "r²SCAN optical spectrum in VASP, 4 runs (97 to 103 atoms): 588 to 832 s each on 16 vCPUs (AMD EPYC)."]}